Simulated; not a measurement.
{"formula": "Ba3CrHf2O9", "space_group": "C2/m", "property": "phonon spectrum", "method": {"name": "harmonic phonons by finite displacements in r²SCAN+U", "program": "The DFT code for the forces and phonopy 4.13 for the interpolation, with our own scripts for the force constants and sums", "known_error": "In our tests of r²SCAN on magnetic insulators, mostly with a U, the highest optical frequency at Γ, without any longitudinal shift, was typically 1% from the measured one and at worst 35% (17 crystals), and the entropy, which lacks the spins' part, up to 22% too low (4)."}, "notes": ["The force constants are from frozen waves at 6 distinct wavevectors, on a superlattice that is at least 11 Å across.", "The LO–TO splitting is from Born charges and ε∞ found by perturbation theory with PBEsol+U, on the crystal as relaxed in PBEsol+U, with a U of 2.8 eV on Cr, so the longitudinal modes and the highest frequency are less sure than the rest.", "The optical frequencies at Γ are without the shift of the longitudinal modes.", "The sums over the modes are given whether or not the crystal survives to each temperature, and leave out anharmonicity, thermal expansion and the spins' part.", "An instability between the calculated wavevectors could be missed, as could a weak one to a uniform strain.", "The Debye temperature is that of a Debye spectrum with the same mean frequency, and can lie far from the usual one, which rests on the sound waves.", "The dispersion's lines are in the reciprocal axes of the conventional cell, and run from Γ up to the wave that doubles the primitive cell. A point with * is interpolated, which is least sure for the lowest branches, and can make a real mode imaginary. At ζ = 0 the longitudinal modes have their shift for that direction.", "Wavevectors q are in the reciprocal axes of the conventional cell.", "The values leave out spin–orbit coupling.", "The remaining notes are on the crystal's structure and ground state.", "r²SCAN+U can choose the wrong magnetic order, or give one to a crystal that really has none.", "With a U, an order of the d orbitals can distort a crystal far more than it really does."], "caution": "Some of these results are doubtful; see the notes after them.", "values": {"has_imaginary_modes": false, "highest_frequency_cm-1": 801, "optical_frequencies_at_gamma_cm-1": [97, 106, 106, 107, 111, 112, 133, 134, 138, 156, 169, 170, 172, 175, 184, 184, 187, 215, 218, 230, 236, 264, 269, 286, 312, 325, 346, 376, 384, 386, 395, 431, 434, 442, 487, 490, 495, 522, 557, 570, 730, 794], "highest_longitudinal_frequency_at_gamma_cm-1": 798, "frequencies_at_zone_boundary_cm-1": {"q = (0, 0, 1/2)": [67, 68, 78, 79, 103, 115, 119, 122, 123, 133, 138, 141, 142, 148, 149, 161, 162, 167, 200, 208, 231, 244, 246, 265, 282, 310, 311, 314, 316, 354, 364, 395, 396, 414, 432, 436, 466, 490, 500, 510, 557, 568, 689, 700, 801], "q = (1, 0, 0)": [82, 85, 86, 99, 99, 100, 102, 103, 108, 136, 141, 159, 162, 170, 173, 188, 206, 207, 214, 227, 234, 240, 259, 265, 310, 315, 316, 319, 332, 346, 346, 388, 397, 430, 434, 442, 458, 475, 483, 508, 532, 568, 698, 724, 774], "q = (1/2, 1/2, 0)": [83, 87, 87, 96, 98, 99, 102, 103, 112, 114, 138, 161, 165, 168, 178, 185, 213, 224, 227, 236, 238, 243, 259, 298, 309, 310, 316, 329, 334, 339, 369, 379, 401, 436, 438, 440, 470, 475, 485, 504, 519, 568, 699, 747, 760], "q = (1, 0, 1/2)": [89, 91, 93, 96, 100, 103, 103, 106, 115, 122, 146, 152, 167, 179, 179, 192, 195, 200, 204, 214, 217, 247, 254, 260, 301, 302, 302, 323, 323, 346, 365, 369, 387, 441, 448, 454, 463, 475, 480, 497, 506, 572, 691, 722, 779], "q = (1/2, 1/2, 1/2)": [89, 91, 93, 95, 99, 102, 103, 103, 114, 131, 144, 147, 167, 177, 185, 187, 207, 214, 217, 245, 248, 260, 261, 271, 297, 303, 303, 310, 332, 357, 360, 385, 387, 429, 453, 459, 473, 476, 479, 484, 526, 564, 701, 731, 767]}, "dispersion_cm-1": {"(ζ, 0, 0)": {"ζ = 0": [0, 0, 0, 98, 106, 106, 107, 112, 112, 133, 135, 141, 156, 171, 172, 175, 181, 184, 187, 198, 215, 218, 236, 263, 269, 286, 301, 313, 325, 375, 376, 386, 395, 431, 434, 440, 446, 487, 493, 522, 549, 570, 646, 730, 795], "ζ = 1/2*": [53, 55, 92, 93, 102, 103, 104, 109, 111, 129, 134, 147, 162, 170, 174, 180, 195, 202, 204, 210, 223, 224, 244, 269, 280, 298, 307, 315, 324, 361, 373, 384, 400, 428, 435, 448, 456, 483, 485, 499, 547, 569, 666, 732, 787], "ζ = 1": [82, 85, 86, 99, 99, 100, 102, 103, 108, 136, 141, 159, 162, 170, 173, 188, 206, 207, 214, 227, 234, 240, 259, 265, 310, 315, 316, 319, 332, 346, 346, 388, 397, 430, 434, 442, 458, 475, 483, 508, 532, 568, 698, 724, 774]}, "(0, ζ, 0)": {"ζ = 0": [0, 0, 0, 97, 106, 106, 107, 111, 113, 133, 134, 138, 169, 171, 172, 175, 182, 184, 187, 215, 218, 230, 236, 264, 267, 285, 300, 312, 346, 376, 379, 384, 395, 431, 434, 438, 442, 490, 495, 522, 548, 557, 660, 730, 794], "ζ = 1/2*": [76, 85, 91, 96, 101, 101, 102, 104, 117, 124, 129, 145, 174, 175, 185, 189, 201, 217, 223, 231, 235, 274, 278, 283, 305, 305, 316, 327, 329, 343, 363, 381, 401, 439, 442, 446, 465, 468, 483, 499, 544, 552, 702, 747, 758], "ζ = 1": [82, 85, 86, 99, 99, 100, 102, 103, 108, 136, 141, 159, 162, 170, 173, 188, 206, 207, 214, 227, 234, 240, 259, 265, 310, 315, 316, 319, 332, 346, 346, 388, 397, 430, 434, 442, 458, 475, 483, 508, 532, 568, 698, 724, 774]}, "(0, 0, ζ)": {"ζ = 0": [0, 0, 0, 99, 106, 106, 107, 112, 112, 133, 134, 139, 156, 171, 172, 175, 180, 184, 187, 215, 218, 219, 236, 264, 269, 280, 286, 325, 346, 376, 384, 386, 395, 412, 431, 434, 452, 487, 492, 522, 554, 570, 647, 730, 798], "ζ = 1/4*": [42, 42, 72, 94, 94, 99, 116, 119, 119, 134, 137, 140, 150, 154, 158, 170, 171, 179, 197, 209, 225, 232, 243, 267, 275, 284, 292, 322, 342, 364, 371, 393, 398, 413, 429, 435, 461, 488, 495, 517, 556, 569, 662, 721, 800], "ζ = 1/2": [67, 68, 78, 79, 103, 115, 119, 122, 123, 133, 138, 141, 142, 148, 149, 161, 162, 167, 200, 208, 231, 244, 246, 265, 282, 310, 311, 314, 316, 354, 364, 395, 396, 414, 432, 436, 466, 490, 500, 510, 557, 568, 689, 700, 801]}}, "density_of_states": {"bin_width_cm-1": 50, "percent_of_modes": [0, 10, 16, 11, 11, 8, 9, 7, 6, 10, 3, 2, 0, 1, 3, 2, 0]}, "mean_frequency_cm-1": 298, "mean_frequency_by_element_cm-1": {"Ba": 113, "Cr": 305, "Hf": 164, "O": 389}, "debye_temperature_of_the_mean_frequency_K": 572, "widest_gap_cm-1": 66, "branch_groups": [{"branches": 42, "range_cm-1": [0, 572], "kinetic_energy_percent": {"O": 57, "Ba": 21, "Hf": 14}}, {"branches": 3, "range_cm-1": [638, 801], "kinetic_energy_percent": {"O": 97}}], "zero_point_energy_meV_per_atom": 55.5, "vibrational_free_energy_meV_per_atom": {"50 K": 55, "100 K": 53, "200 K": 42, "298 K": 22, "600 K": -78, "1000 K": -267}, "vibrational_entropy_J_per_K_mol_atoms": {"50 K": 1.7, "100 K": 6.3, "200 K": 15.7, "298 K": 23.3, "600 K": 38.9, "1000 K": 51.2}, "isochoric_heat_capacity_J_per_K_mol_atoms": {"50 K": 4.0, "100 K": 9.9, "200 K": 17.2, "298 K": 20.5, "600 K": 23.6, "1000 K": 24.4}, "isochoric_specific_heat_at_298_K_J_per_g_K": 0.318, "mean_on_site_force_constant_N_per_m": {"Ba": 118, "Cr": 325, "Hf": 353, "O": 168}, "rms_displacement_along_one_axis_at_298_K_Å": {"Ba": 0.073, "Cr": 0.057, "Hf": 0.053, "O": 0.079}, "rms_displacement_along_one_axis_at_0_K_Å": {"Ba": 0.034, "Cr": 0.036, "Hf": 0.026, "O": 0.057}, "rms_displacement_by_axis_at_298_K_Å": {"Ba": {"a": 0.072, "b": 0.072, "c": 0.073}, "Cr": {"a": 0.055, "b": 0.057, "c": 0.057}, "Hf": {"a": 0.052, "b": 0.054, "c": 0.052}, "O": {"a": 0.079, "b": 0.08, "c": 0.079}}}, "structure": {"cell": {"a": 10.05, "b": 5.754, "c": 7.084, "beta": 90.65}, "sites": [["Ba", "2a", 0, 0, 0], ["Ba", "4i", 0.3328, 0, 0.6629], ["Cr", "2c", 0, 0, 0.5], ["Hf", "4i", 0.3329, 0, 0.1738], ["O", "2b", 0, 0.5, 0], ["O", "4e", 0.25, 0.25, 0], ["O", "4i", 0.1649, 0, 0.3397], ["O", "8j", 0.0779, 0.2379, 0.6578]], "relaxed_in": "r²SCAN+U (U = 1 eV on Cr)", "starting_structure": "a calculated one from the Alexandria database"}, "ground_state": {"method": "r²SCAN+U", "program": "dft", "energy_above_hull_meV_per_atom": 40, "magnetic_order": "antiferromagnetic"}, "notes_on_the_results": {"notes": ["The zone's boundary is listed only where a wave doubles the cell. The softest mode there has 55% of its kinetic energy on Ba and 38% on Hf, and moves the atoms mostly along b. Ba moves furthest.", "The forces are those of its calculated antiferromagnetic order at 0 K.", "Its d or f orbitals are ordered, and how its modes split depends on which of their states the search found.", "The remaining notes are on the crystal's structure and ground state.", "The crystal's relaxation began in space group P-3m1 with 15 atoms in the primitive cell, and didn't keep that symmetry.", "In our tests on oxides of tetravalent or pentavalent Cr, so narrow a gap in r²SCAN with a U was typically a quarter of HSE06's. So it may be several times too narrow, though the only one that we could set against measurement was too wide."]}, "run_times": {"this_property": ["r²SCAN+U single point, 134 runs (spin-polarised): from 2.2 min (30 atoms, 128 k-points) to 9.7 min (60 atoms, 64 k-points) on 16 vCPUs (AMD EPYC), summing to 9.6 h.", "PBEsol+U single point, 5 runs (30 atoms, 24 k-points, spin-polarised): 40 to 60 s each on 4 vCPUs (AMD EPYC), summing to 3.9 min.", "PBEsol+U single point, 2 runs (30 atoms, spin-polarised): 34 s (128 k-points) and 38 s (108 k-points) on 16 vCPUs (AMD EPYC).", "PBEsol+U search for the lowest filling of the orbitals (30 atoms, 9 k-points, spin-polarised, light settings): 2.1 min on 4 vCPUs (AMD EPYC).", "PBEsol+U relaxation (30 atoms, 45 k-points, spin-polarised, 7 steps): 52 s on 16 vCPUs (AMD EPYC).", "PBEsol+U single point with band energies, 3 runs (30 atoms, 108 k-points, spin-polarised): from 33 s (bands at 10 k-points) to 61 s (bands at 102 k-points) on 16 vCPUs (AMD EPYC), summing to 2.2 min.", "PBEsol+U DFPT permittivity and Born charges with their ground state (30 atoms, 108 k-points, further k-points of its own for the field's response, spin-polarised): 7.7 min on 16 vCPUs (AMD EPYC).", "phonopy, phonon spectrum and thermal properties from given force constants (15 atoms): 6 s on 4 vCPUs (AMD EPYC).", "phonopy, phonon density of states from given force constants (15 atoms): 4 s on 4 vCPUs (AMD EPYC).", "phonopy, phonon dispersion from given force constants (15 atoms): 2 s on 4 vCPUs (AMD EPYC).", "Together these used 157 vCPU-hours."]}}